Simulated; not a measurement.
{"formula": "Ni3Pd", "space_group": "Pm-3m", "property": "magnetic moments under pressure", "method": {"name": "r²SCAN, from cells of slightly less and more volume with the shape and atoms relaxed, at 0 K", "program": "dft", "known_error": "In our tests of r²SCAN on three strongly magnetic metals, the net moment's fall with pressure was within 12% of the measured one in two of them, but three times too small in YFe₂, and in 29 crystals whose d ln m/d ln V was 1 or more, another meta-GGA found no magnetic order in half, and typically differed by a factor of two in the rest."}, "notes": ["The remaining notes are on the crystal's structure and ground state.", "r²SCAN can give a metal moments that are too large, or that the real one lacks, and can choose the wrong order."], "values": {"log_moment_slope_with_log_volume": 0.59, "hydrostatic_bulk_modulus_GPa": 204}, "structure": {"cell": {"a": 3.608}, "sites": [["Ni", "3c", 0, 0.5, 0.5], ["Pd", "1a", 0, 0, 0]], "relaxed_in": "r²SCAN", "starting_structure": "a calculated one from the Alexandria database"}, "ground_state": {"method": "r²SCAN", "program": "dft", "energy_above_hull_meV_per_atom": 44, "magnetic_order": "ferromagnetic"}, "notes_on_the_results": {"notes": ["With 2% less and more volume (steps of 0.02 in ln V), and the shape and atoms relaxed, in the same magnetic order, the pressure changes by +4.29 and −3.86 GPa, which is a bulk modulus of 204 GPa.", "The integral of the spin density's size, which is 0.82 μB per atom, changes by −1.12% when squeezed and by +1.23% when stretched, so d ln m/d ln V is 0.59. The net moment changes by −0.023 and +0.027 μB per formula unit."]}, "run_times": {"this_property": ["r²SCAN relaxation in a fixed cell, 3 runs (4 atoms, 4,394 k-points, spin-polarised, 1 step): 8 to 12 s each on 16 vCPUs (AMD EPYC), summing to 28 s."]}}